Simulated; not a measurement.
{"formula": "Ti3SnO8", "space_group": "P2", "property": "barrier to an ion's migration", "of": {"ion": "O", "charge": -2, "mechanism": "vacancy", "path": "the easiest that leads in all three directions"}, "method": {"name": "r²SCAN in a supercell, on paths from nudged elastic bands in the learned potential PET-MAD", "program": "The DFT code, with UPET 0.3.1 and ASE 3.30 for the paths", "known_error": "For doubly charged ions in crystals without moments we have compared only four barriers with measurements, which plain r²SCAN missed by 0.1 to 0.3 eV, three of them too low."}, "notes": ["The barrier is the least energy, above the lowest form of one isolated vacancy, at which the hops that were found join into one network in three directions. The energy to make the vacancy, its binding to other defects, and zero-point motion are left out.", "The supercell has 48 atoms and repeats every 8.8 Å, with the crystal's lattice held. The vacancy is made by removing O²⁻, against a uniform background charge, so no polaron goes with it.", "The potential's own figures come from structures that the learned potential PET-MAD relaxed and DFT didn't. The potential was trained on r²SCAN, and has no notion of charge.", "Within one search, any second potential only recalculates the energies, with no atom moved, and its figures aren't given here.", "An element's sites are numbered in the order in which the structure lists them.", "The search follows a limited number of forms and hops, and can miss a lower path.", "Fixed settings of the search for hops, unless a run says otherwise: BFGS relaxes the defect's forms to 0.015 eV/Å or for 150 steps, whichever comes first. Each hop is first relaxed halfway along, in up to 5 of the roomiest ways past the atoms in between. Only hops that may bear on a barrier, and a few more, get a band, by one of those ways. Another way gets one only if its middle lies below that band's top, so a lower way can be missed. A band starts with 5 to 9 images between its ends, and has springs of 1 eV/Å² and the improved tangent. FIRE moves it to 0.3 eV/Å or for 25 steps, and then, with its top image climbing and looser limits for the others, to 0.04 eV/Å or for 80 steps. A band that passes a resting place is split there. A top image that hasn't settled is then moved on its own, by BFGS. A hop is given up if its ends relax to other places, if over 0.12 eV/Å is left on its top image, or if an atom jumps over 2.2 Å between images. In a larger cell BFGS relaxes each form and saddle to 0.01 eV/Å or for 110 steps, with a saddle kept from moving along its unstable mode, or along its band if none is found. It counts as lost there if its fastest atom's distance to one of its 4 nearest neighbours changes by over 0.3 Å. Any band still running 120 minutes into the search is stopped, and so is any relaxation at 180 minutes.", "Fixed settings of the denser bands in PET-MAD: up to 12 hops that still have no saddle, and may decide the easiest path or the barrier that was asked for, get such bands from two starts, and keep the lower. Those have 7 to 35 images between their ends, whatever number the run has set, and springs of 5 eV/Å². FIRE moves them whole for up to 250 steps, and only then do their top images climb, by BFGS. They are given up 220 minutes into the search, and in this potential the search's other two limits on time are 180 minutes longer than usual.", "Fixed settings of DFT's correction of a hop: it takes up to 10 quasi-Newton steps, which start from the potential's force constants and move no atom over 0.2 Å. They end once the next is predicted to change the energy by under 0.02 eV, or 0.06 after the last that is allowed, and that change is added. A saddle whose first forces reach 0.15 eV/Å (rms) is also tested by a step off it, if any step is left.", "The values leave out spin–orbit coupling.", "The remaining notes are on the crystal's structure and ground state.", "The gap in r²SCAN is typically 20 to 30% too narrow, by our tests."], "caution": "Some of these results are doubtful; see the notes after them.", "values": {"barrier_in_all_three_directions_eV": 1.47, "hops_calculated_in_DFT": [{"between": "O2 and O1", "length_Å": 2.54, "saddle_above_the_lowest_form_eV": 1.08}, {"between": "O2 and O1", "length_Å": 2.77, "direction": "along ⟨012⟩", "saddle_above_the_lowest_form_eV": 1.29}, {"between": "O3 and O4", "length_Å": 2.65, "saddle_above_the_lowest_form_eV": 1.35}, {"between": "O2 and O1", "length_Å": 2.79, "direction": "along ⟨012⟩", "saddle_above_the_lowest_form_eV": 1.37}, {"between": "O3 and O4", "length_Å": 2.9, "direction": "along ⟨012⟩", "saddle_above_the_lowest_form_eV": 1.41}, {"between": "O2 and O3", "length_Å": 2.78, "saddle_above_the_lowest_form_eV": 1.47}, {"between": "O2 and O3", "length_Å": 2.82, "saddle_above_the_lowest_form_eV": 1.47}, {"between": "O3 and O3", "length_Å": 2.66, "direction": "in the ac plane", "saddle_above_the_lowest_form_eV": 1.5}, {"between": "O1 and O1", "length_Å": 2.66, "direction": "in the ac plane", "saddle_above_the_lowest_form_eV": 1.56}, {"between": "O3 and O4", "length_Å": 2.73, "direction": "along ⟨012⟩", "saddle_above_the_lowest_form_eV": 1.58}, {"between": "O2 and O4", "length_Å": 2.81, "saddle_above_the_lowest_form_eV": 1.59}, {"between": "O3 and O1", "length_Å": 2.85, "saddle_above_the_lowest_form_eV": 1.68}, {"between": "O2 and O4", "length_Å": 2.89, "saddle_above_the_lowest_form_eV": 1.74}, {"between": "O2 and O1", "length_Å": 2.91, "saddle_above_the_lowest_form_eV": 1.75}, {"between": "O2 and O4", "length_Å": 2.88, "saddle_above_the_lowest_form_eV": 1.75}, {"between": "O3 and O1", "length_Å": 3.04, "saddle_above_the_lowest_form_eV": 1.79}, {"between": "O4 and O1", "length_Å": 2.72, "saddle_above_the_lowest_form_eV": 1.86}, {"between": "O4 and O4", "length_Å": 2.75, "direction": "in the ac plane", "saddle_above_the_lowest_form_eV": 1.89}, {"between": "O3 and O1", "length_Å": 2.85, "saddle_above_the_lowest_form_eV": 2.0}], "energy_above_the_lowest_form_eV": {"O2": 0.0, "O3": 0.11, "O4": 0.31, "O1": 0.31}, "neighbours_of_the_moving_ion": {"at_the_limiting_saddle": "1 Ti at 1.83 Å and 1 Sn at 2.10 Å", "nearest_other_atom_there": "O at 2.47 Å", "nearest_Ti_there_had_they_not_moved": "1.63 Å", "nearest_Ti_when_it_is_on_its_lattice_site": "2 at 1.85 to 2.16 Å"}, "by_the_learned_potential_alone": {"barrier_in_all_three_directions_without_size_correction_eV": null, "energies_along_the_limiting_hop_without_size_correction_eV": [0.66, 1.17, 1.83, 2.16, 1.88, 1.02, 0.4], "limiting_hop_bows_by_Å": 0.2}}, "structure": {"cell": {"a": 4.599, "b": 5.589, "c": 4.97, "beta": 90.49}, "sites": [["Ti", "1a", 0, 0, 0], ["Ti", "1b", 0, 0.658, 0.5], ["Ti", "1c", 0.5, 0.5131, 0], ["Sn", "1d", 0.5, 0.1578, 0.5], ["O", "2e", 0.2188, 0.9296, 0.6772], ["O", "2e", 0.2324, 0.7054, 0.175], ["O", "2e", 0.2651, 0.2091, 0.155], ["O", "2e", 0.2694, 0.4453, 0.6739]], "relaxed_in": "r²SCAN", "starting_structure": "a calculated one from the Alexandria database"}, "ground_state": {"method": "r²SCAN", "program": "dft", "energy_above_hull_meV_per_atom": 23, "magnetic_order": "none"}, "notes_on_the_results": {"notes": ["As the potential relaxes it in this supercell, without DFT, the vacancy is lowest at O1. It is 0.40 eV higher at O3, 0.66 eV higher at O2 and 0.85 eV higher at O4. As DFT relaxed O1, an atom moved 0.9 Å, so its energy may be another form's.", "The potential's figures are counted from its own lowest form, which it puts 0.66 eV below the one that is lowest in r²SCAN.", "The barrier isn't corrected for the strain between the defect and its periodic copies, which is often worth 0.1 eV. The potential's correction, from a cell of 288 atoms (15.0 Å), wasn't applied, since the potential misses r²SCAN's energy for a form or saddle here by over 0.2 eV. By a sum over point charges, the charge's interaction with its copies makes the barrier too high by about 0.8 eV divided by the static permittivity, which wasn't calculated.", "On the potential's vacancy and saddle, r²SCAN found forces of 0.16 eV/Å (rms). Relaxing them in r²SCAN moved atoms by up to 0.04 Å. That took 1 step for the vacancy and 1 step for the saddle.", "Of 40 candidate hops, the potential has a finished band for 21. With no correction for the cell's size, it has the limiting hop's top at 2.16 eV. The lowest hops that this calculation left to the potential are one from O4 to O1, of 2.89 Å, with its top at 2.67 eV; one from O3 to O1, of 2.96 Å, at 2.77 eV. Those with no finished band include one from O4 to O4, of 3.01 Å in the ac plane, whose roughly relaxed middle lies at 2.78 eV.", "The easiest path, which crosses the crystal along c, takes 1.37 eV, by a calculation that rests partly on structures which only the potential relaxed.", "The potential's own barrier has no value, since the vacancy's forms shift against each other by 2.06 eV between supercells of 48 and 288 atoms. Taken as they stand, its energies give 2.16 eV in this supercell."]}, "run_times": {"this_property": ["The learned potential PET-MAD, relaxations and nudged elastic bands for a vacancy's hops, then single points of the smaller cell in PET-OMat (47 atoms, at least 21 paths, minima and saddles relaxed again with 287 atoms): 22 min on 16 vCPUs (AMD EPYC).", "The learned potential PET-MAD, finite-difference Hessian to precondition DFT's steps, 23 runs (47 atoms): 34 to 54 s each on 4 vCPUs (AMD EPYC), summing to 16 min.", "r²SCAN single point, 105 runs (47 atoms, 1 k-point, charged cell): 7 to 13 s each on 4 vCPUs (AMD EPYC), summing to 17 min.", "Together these used 8.1 vCPU-hours."]}}